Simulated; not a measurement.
{"formula": "Ta6W5Fe", "space_group": "Immm", "property": "plasma frequency and Fermi velocity", "method": {"name": "r²SCAN", "program": "The DFT code and BoltzTraP2 26.3.1", "known_error": "In our tests on 28 metals, its plasma frequencies missed the measured ones by 13% in the median and were mostly too high, most of all in the magnets Fe and FeSn, at 1.7 and 2.6 times the measured."}, "notes": ["BoltzTraP2 interpolated the bands from 3033 irreducible k-points. The sums over the Fermi surface are at 300 K, without spin–orbit coupling, averaged over magnetic domains. The plasma frequency is Drude's, unscreened. All electrons are taken to have one mean free path λ, which isn't calculated. Correlations that make electrons heavier are left out.", "These are the figures of the magnetic order that is given, and can change much with that order.", "The remaining notes are on the crystal's structure and ground state.", "r²SCAN puts the magnetic metals Cr, Fe and Co too low in energy beside many of their compounds, so one that has been made can seem unstable, most of all where that element is among its competing phases.", "r²SCAN can give a metal moments that are too large, or that the real one lacks, and can choose the wrong order."], "structure": {"cell": {"a": 4.533, "b": 6.407, "c": 13.587}, "sites": [["Ta", "4g", 0, 0.253, 0], ["Ta", "8l", 0, 0.2484, 0.3349], ["W", "2b", 0, 0.5, 0.5], ["W", "4i", 0, 0, 0.1662], ["W", "4j", 0.5, 0, 0.3339], ["Fe", "2c", 0.5, 0.5, 0]], "relaxed_in": "r²SCAN", "starting_structure": "a calculated one from the Alexandria database"}, "values": {"plasma_frequency_eV": 5.02, "rms_fermi_velocity_1e5_m_per_s": 5.56, "resistivity_times_mean_free_path_1e-16_ohm_m2": 11.9, "lowest_plasma_frequency_eV": 4.56, "highest_plasma_frequency_eV": 5.66, "resistivity_times_mean_free_path_along_best_axis_1e-16_ohm_m2": 9.57, "resistivity_times_mean_free_path_along_worst_axis_1e-16_ohm_m2": 13.9}, "ground_state": {"method": "r²SCAN", "program": "dft", "energy_above_hull_meV_per_atom": 39, "magnetic_order": "antiferromagnetic"}, "notes_on_the_results": {"notes": ["The plasma frequency is 5.66 eV along b, 4.77 along a and 4.56 along c, with a root mean square of 5.02. On their own k-mesh, these sums have 0.51 states per eV and atom at the Fermi level.", "The resistivity times λ is 9.57 × 10⁻¹⁶ Ω m² along b, 13.3 along a and 13.9 along c, with a harmonic mean of 11.9."]}, "run_times": {"this_property": ["r²SCAN single point with band energies, 26 runs (24 atoms, 240 k-points, spin-polarised): from 2.0 min (bands at 58 k-points) to 3.9 min (bands at 304 k-points) on 16 vCPUs (AMD EPYC), summing to 73 min.", "BoltzTraP2, band interpolation and Boltzmann transport, 5 runs (24 atoms): from 6 s (38 bands, 58 irreducible k-points) to 58 s (42 bands, 3,033 irreducible k-points) on 4 vCPUs (AMD EPYC), summing to 93 s.", "Together these used 20 vCPU-hours."]}}